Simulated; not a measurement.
{"formula": "Ni7Cu", "space_group": "Fm-3m", "property": "Bader charges", "method": {"name": "r²SCAN, with Bader's analysis of the density", "program": "our DFT code", "known_error": "In our tests on over 100 crystals, our DFT code's and VASP's mean charges of an element differed by 0.01 e in the median, and by about 0.3 e at most, in perchlorates, where our DFT code's match a calculation with all the electrons."}, "notes": ["A Bader charge is not an oxidation state: in a salt it's usually smaller, and in an alloy it also counts how the atoms share the space.", "Our own script averages the atoms' charges, and gives any maximum of the density on a bond between two like atoms of a non-metal or metalloid to those atoms.", "Electrons between the atoms, as in an electride, count as an atom's unless the density has a maximum there.", "The remaining notes are on the crystal's structure and ground state.", "r²SCAN can give a metal moments that are too large, or that the real one lacks, and can choose the wrong order."], "values": {"mean_charges_e": {"Ni": -0.01, "Cu": 0.06}, "mean_basin_volumes_Å3": {"Ni": 10.6, "Cu": 10.3}}, "structure": {"cell": {"a": 6.974}, "sites": [["Ni", "4a", 0, 0, 0], ["Ni", "24d", 0, 0.25, 0.25], ["Cu", "4b", 0.5, 0.5, 0.5]], "relaxed_in": "r²SCAN", "starting_structure": "a calculated one from the Alexandria database"}, "ground_state": {"method": "r²SCAN", "program": "our DFT code", "energy_above_hull_meV_per_atom": 28, "magnetic_order": "ferromagnetic"}, "run_times": {"this_property": ["Our DFT code, r²SCAN single point with Bader charges (8 atoms, 1,024 k-points, spin-polarised): 34 s on 4 vCPUs (AMD EPYC)."]}}